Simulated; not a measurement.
{"formula": "MgB2O(OH)6", "space_group": "P4_2/n", "property": "orbital make-up of the electronic states", "method": {"name": "r²SCAN, with Löwdin's projections of the states", "program": "our DFT code", "known_error": "In our tests on 61 crystals, our DFT code and VASP agreed within 0.05 eV on a centre and 1 point on a share nine times in ten, but another choice of orbitals often changes a share by 10 to 60% of itself, and typically moves a centre by 0.1 eV, or by 0.3 for an early metal's d and 0.7 for a metal's p."}, "notes": ["Our DFT code projects the states on free atoms' orbitals, made orthogonal by Löwdin's method, and our own script averages over energy, so counts and shares are approximate.", "A shell's centre is the mean energy of the middle 80% of its filled states, over all its element's atoms, and its marks are the means around their 10% and 90% points. Its count includes its share of the bonds, so a formally empty shell has one too.", "What a shell has below the lowest energy that is counted, as in the 2s bands of N, O and F, is left out, so its count can be short.", "Energies are from the valence-band top, and states are counted down to −12 eV. A shell may have gaps between its marks, so its centre is a mean and needn't be a level. Weight in a distant band can pull a mark far out, and the centre too.", "The shares of the highest filled and the lowest empty state are means over any states that are degenerate with them. Those within 0.3 eV can differ, since a flatter band nearby can outweigh that state.", "The remaining notes are on the crystal's structure and ground state.", "A measured crystal that otherwise matches it is reported with a distortion to a lower symmetry, which the calculated one lacks.", "The gap in r²SCAN is typically 20 to 30% too narrow, by our tests."], "caution": "Some of these results are doubtful; see the notes after them.", "structure": {"origin_choice": 2, "cell": {"a": 7.59, "c": 8.16}, "sites": [["Mg", "4c", 0, 0, 0], ["H", "8g", 0.0569, 0.1209, 0.295], ["H", "8g", 0.1131, 0.1521, 0.5607], ["H", "8g", 0.115, 0.7132, 0.098], ["B", "8g", 0.1302, 0.6372, 0.8568], ["O", "4e", 0.75, 0.25, 0.2325], ["O", "8g", 0.0125, 0.4093, 0.2587], ["O", "8g", 0.0149, 0.2315, 0.5822], ["O", "8g", 0.0444, 0.7311, 0.9982]], "relaxed_in": "r²SCAN", "starting_structure": "a measured one from the Crystallography Open Database"}, "values": {"filled_shells": {"H 1s": {"electrons_per_atom": 0.4, "centre_eV": -6.18, "lower_mark_eV": -7.9, "upper_mark_eV": -3.3}, "B 2p": {"electrons_per_atom": 1.1, "centre_eV": -5.4, "lower_mark_eV": -7.4, "upper_mark_eV": -3.0}, "O 2p": {"electrons_per_atom": 5.0, "centre_eV": -3.2, "lower_mark_eV": -7.1, "upper_mark_eV": -0.5}}, "shares_within_0.3_eV_of_the_valence_band_top_percent": {"O 2p": 98, "the rest": 1}, "shares_within_0.3_eV_of_the_conduction_band_bottom_percent": {"H 1s": 37, "O 2p": 5, "B 2p": 1, "the rest": 57}, "shares_of_the_highest_filled_state_percent": {"O 2p": 99, "the rest": 1}, "shares_of_the_lowest_empty_state_percent": {"H 1s": 37, "O 2p": 4, "the rest": 59}}, "ground_state": {"method": "r²SCAN", "program": "our DFT code", "energy_above_hull_meV_per_atom": 0, "magnetic_order": "none"}, "notes_on_the_results": {"notes": ["The rest of the states lies in shells that aren't named, such as most elements' outer s, or in no orbital, as between the atoms. At the conduction-band bottom it is so large that the named shells are a poor description. Most metals' empty p shells aren't projected on, so their neighbours' counts and shares take in part of that weight.", "The remaining notes are on the crystal's structure and ground state.", "The crystal's relaxation began in space group P4_2 with 64 atoms in the primitive cell, and ended within 0.03 Å of the higher symmetry of space group P4_2/n."]}, "run_times": {"this_property": ["Our DFT code, r²SCAN single point with density of states (64 atoms, 48 k-points, 448-point k-mesh for the density of states): 62 s on 16 vCPUs (AMD EPYC)."]}}